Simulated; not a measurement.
{"material": "amorphous Hf₀.₆Al₀.₄O₁.₃₁N₀.₃₃ on 4H-SiC", "family": "amorphous insulators on GaN and silicon carbide", "design": {"channel": "4H-SiC", "host": "Hf", "guest": "Al", "share": 0.4, "nitrogen": 0.2}, "what": "one periodic stack of amorphous Hf₀.₆Al₀.₄O₁.₃₁N₀.₃₃ and 4H-SiC(0001), with two interfaces", "formula": "Al16Hf24C120H24N16O60Si120", "method": "Quenched from the melt with the learned potential PET-MAD, and partly relaxed in r²SCAN with the channel's inner planes held. The barriers use this stack's line-up, HSE06 edges for the channel, and dielectric-dependent PBE0 edges for the vibrating glass. The channel is two mirrored halves, whose backs are capped with hydrogen and face each other across a gap.", "check_against_measurements": {"summary": "Barriers for holes were compared with 18 photoemission values from three groups, mostly of simple oxides on GaN. A change of insulator within one group's values was 0.63 eV off, against 1.03 eV for predicting no change, but among the metal oxides alone it was hardly better than predicting no change. Barriers for electrons failed the same check (1.6 eV off, no better than no change), and oxynitrides, the interface's own dipole and the other properties are unchecked.", "properties": {"barrier for holes": {"bar": "missed, with an error in a change of 0.63 eV, where 0.5 was allowed and predicting no change gives 1.03", "least_change_taken_as_resolved": "0.65 eV"}}, "failed": {"barrier for electrons": "an error in a change of 1.63 eV, against a bar of 0.50 and 1.60 for predicting no change"}}, "known_limit": "Against 12 measured cases on GaN and SiC, ten of this method's conduction edges were within about 0.8 eV, as often high as low. MgO's was about 3 eV too low, and that of an oxide of Al and Ti 1.5 eV too high. So a change in the barrier for electrons between insulators was no better than predicting none.", "caveats": ["By our own rule, a cell is partly crystallised if its cations' strongest Bragg peak is over half a perfect crystal's. Glassy ones have 0.15 to 0.4 of it, and some lie between.", "The hybrid's gaps of these glasses can miss those of real films by about 2 eV either way. Silica's is 9.9 eV against a measured 8.9 (Afanas'ev and Stesmans, 2000), and MgO's barriers on GaN are 2.3 eV for holes and 0.1 for electrons, against a measured 1.2 and 2.8 (Supardan and colleagues, 2019)."], "against_photoemission": "This very pair wasn't compared. In the check's Al₂Hf₂O₇ on 4H-SiC, the insulator's conduction edge over the channel's valence edge is 0.24 eV below one group's measured value, and the barrier for holes is 1.01 eV above one group's measured value. Nitrogen moves the valence edge, and this design may miss by another amount.", "quench_ps": 13.8, "partly_crystallised": false, "strongest_bragg_peak_of_the_cations": 0.337, "barriers_ev": {"electrons": 0.974, "holes": 0.958}, "r2scan_gap_at_one_k_point_ev": 1.742, "largest_force_left_ev_angstrom": 0.063, "structure_from_learned_potential": {"lattice_angstrom": [[9.228, 5.328, 0.0], [-9.228, 5.328, 0.0], [0.0, 0.0, 43.378]], "sites_fractional": [["Si", 0.0015, 0.4968, 0.6314], ["Si", 0.1649, 0.8362, 0.6315], ["Si", 0.0008, 0.9978, 0.6318], ["Si", 0.1707, 0.3331, 0.6325], ["Si", 0.3329, 0.6704, 0.6339], ["Si", 0.3397, 0.1701, 0.633], ["Si", 0.5049, 0.5066, 0.6334], ["Si", 0.6717, 0.8328, 0.6326], ["Si", 0.4994, 0.9972, 0.6311], ["Si", 0.6731, 0.3359, 0.6329], ["Si", 0.836, 0.6626, 0.6311], ["Si", 0.837, 0.1653, 0.6315], ["C", 0.1675, 0.6688, 0.618], ["C", 0.3338, 0.0017, 0.6174], ["C", 0.17, 0.1662, 0.6184], ["C", 0.3359, 0.5029, 0.6193], ["C", 0.5023, 0.8316, 0.6182], ["C", 0.5047, 0.3381, 0.6189], ["C", 0.67, 0.666, 0.6177], ["C", 0.8354, 0.9986, 0.6171], ["C", 0.6684, 0.1667, 0.6182], ["C", 0.8356, 0.4982, 0.6166], ["C", 0.9987, 0.8321, 0.617], ["C", 0.0048, 0.3324, 0.6172], ["Si", 0.167, 0.6672, 0.5741], ["Si", 0.3331, 0.0005, 0.5738], ["Si", 0.1672, 0.1665, 0.5741], ["Si", 0.3337, 0.5007, 0.5745], ["Si", 0.5003, 0.8327, 0.5742], ["Si", 0.501, 0.3345, 0.5744], ["Si", 0.6669, 0.6661, 0.5739], ["Si", 0.8334, 0.9995, 0.5737], ["Si", 0.667, 0.1669, 0.5741], ["Si", 0.8333, 0.4994, 0.5735], ["Si", 0.9995, 0.833, 0.5735], ["Si", 0.0011, 0.3331, 0.5738], ["C", 0.1667, 0.5, 0.5593], ["C", 0.3333, 0.8333, 0.5593], ["C", 0.1667, 1.0, 0.5593], ["C", 0.3333, 0.3333, 0.5593], ["C", 0.5, 0.6667, 0.5593], ["C", 0.5, 0.1667, 0.5593], ["C", 0.6667, 0.5, 0.5593], ["C", 0.8333, 0.8333, 0.5593], ["C", 0.6667, 1.0, 0.5593], ["C", 0.8333, 0.3333, 0.5593], ["C", 0.0, 0.6667, 0.5593], ["C", 0.0, 0.1667, 0.5593], ["Si", 0.1667, 0.5, 0.5157], ["Si", 0.3333, 0.8333, 0.5157], ["Si", 0.1667, 1.0, 0.5157], ["Si", 0.3333, 0.3333, 0.5157], ["Si", 0.5, 0.6667, 0.5157], ["Si", 0.5, 0.1667, 0.5157], ["Si", 0.6667, 0.5, 0.5157], ["Si", 0.8333, 0.8333, 0.5157], ["Si", 0.6667, 1.0, 0.5157], ["Si", 0.8333, 0.3333, 0.5157], ["Si", 0.0, 0.6667, 0.5157], ["Si", 0.0, 0.1667, 0.5157], ["C", 0.1667, 0.6667, 0.5011], ["C", 0.3333, 0.0, 0.5011], ["C", 0.1667, 0.1667, 0.5011], ["C", 0.3333, 0.5, 0.5011], ["C", 0.5, 0.8333, 0.5011], ["C", 0.5, 0.3333, 0.5011], ["C", 0.6667, 0.6667, 0.5011], ["C", 0.8333, 0.0, 0.5011], ["C", 0.6667, 0.1667, 0.5011], ["C", 0.8333, 0.5, 0.5011], ["C", 0.0, 0.8333, 0.5011], ["C", 0.0, 0.3333, 0.5011], ["Si", 0.1667, 0.6667, 0.4576], ["Si", 0.3333, 0.0, 0.4576], ["Si", 0.1667, 0.1667, 0.4576], ["Si", 0.3333, 0.5, 0.4576], ["Si", 0.5, 0.8333, 0.4576], ["Si", 0.5, 0.3333, 0.4576], ["Si", 0.6667, 0.6667, 0.4576], ["Si", 0.8333, 0.0, 0.4576], ["Si", 0.6667, 0.1667, 0.4576], ["Si", 0.8333, 0.5, 0.4576], ["Si", 0.0, 0.8333, 0.4576], ["Si", 0.0, 0.3333, 0.4576], ["C", 1.0, 0.5, 0.4432], ["C", 0.1667, 0.8333, 0.4432], ["C", 0.0, 0.0, 0.4432], ["C", 0.1667, 0.3333, 0.4432], ["C", 0.3333, 0.6667, 0.4432], ["C", 0.3333, 0.1667, 0.4432], ["C", 0.5, 0.5, 0.4432], ["C", 0.6667, 0.8333, 0.4432], ["C", 0.5, 1.0, 0.4432], ["C", 0.6667, 0.3333, 0.4432], ["C", 0.8333, 0.6667, 0.4432], ["C", 0.8333, 0.1667, 0.4432], ["Si", 1.0, 0.5, 0.3996], ["Si", 0.1667, 0.8333, 0.3996], ["Si", 0.0, 0.0, 0.3996], ["Si", 0.1667, 0.3333, 0.3996], ["Si", 0.3333, 0.6667, 0.3996], ["Si", 0.3333, 0.1667, 0.3996], ["Si", 0.5, 0.5, 0.3996], ["Si", 0.6667, 0.8333, 0.3996], ["Si", 0.5, 1.0, 0.3996], ["Si", 0.6667, 0.3333, 0.3996], ["Si", 0.8333, 0.6667, 0.3996], ["Si", 0.8333, 0.1667, 0.3996], ["C", 0.1667, 0.6667, 0.385], ["C", 0.3333, 0.0, 0.385], ["C", 0.1667, 0.1667, 0.385], ["C", 0.3333, 0.5, 0.385], ["C", 0.5, 0.8333, 0.385], ["C", 0.5, 0.3333, 0.385], ["C", 0.6667, 0.6667, 0.385], ["C", 0.8333, 0.0, 0.385], ["C", 0.6667, 0.1667, 0.385], ["C", 0.8333, 0.5, 0.385], ["C", 0.0, 0.8333, 0.385], ["C", 0.0, 0.3333, 0.385], ["H", 0.1667, 0.6667, 0.3604], ["H", 0.3333, 0.0, 0.3604], ["H", 0.1667, 0.1667, 0.3604], ["H", 0.3333, 0.5, 0.3604], ["H", 0.5, 0.8333, 0.3604], ["H", 0.5, 0.3333, 0.3604], ["H", 0.6667, 0.6667, 0.3604], ["H", 0.8333, 0.0, 0.3604], ["H", 0.6667, 0.1667, 0.3604], ["H", 0.8333, 0.5, 0.3604], ["H", 0.0, 0.8333, 0.3604], ["H", 0.0, 0.3333, 0.3604], ["Si", 0.9909, 0.4978, 0.0004], ["Si", 0.1635, 0.8376, 0.9983], ["Si", 0.9955, 0.0031, 0.9976], ["Si", 0.1588, 0.3367, 0.999], ["Si", 0.3297, 0.6666, 0.0079], ["Si", 0.3345, 0.1695, 0.0004], ["Si", 0.4941, 0.4987, 0.9991], ["Si", 0.6648, 0.8326, 0.9948], ["Si", 0.5006, 0.007, 0.0009], ["Si", 0.6642, 0.3375, 0.0008], ["Si", 0.8278, 0.6665, 0.9996], ["Si", 0.8326, 0.1702, 0.9999], ["C", 0.1618, 0.6675, 0.0131], ["C", 0.3307, 1.0, 0.0147], ["C", 0.1648, 0.1694, 0.0128], ["C", 0.3297, 0.4998, 0.0151], ["C", 0.4994, 0.8357, 0.0126], ["C", 0.4983, 0.3359, 0.0151], ["C", 0.6615, 0.668, 0.0132], ["C", 0.8277, 0.9997, 0.0129], ["C", 0.6665, 0.1707, 0.0148], ["C", 0.8298, 0.502, 0.0154], ["C", 0.9972, 0.8355, 0.013], ["C", 0.9951, 0.3347, 0.0154], ["Si", 0.1651, 0.6668, 0.0585], ["Si", 0.3325, 0.0002, 0.0581], ["Si", 0.1658, 0.1667, 0.0571], ["Si", 0.333, 0.4992, 0.0589], ["Si", 0.5015, 0.8343, 0.0581], ["Si", 0.5002, 0.3341, 0.0582], ["Si", 0.6662, 0.6675, 0.0571], ["Si", 0.8323, 0.9993, 0.057], ["Si", 0.6671, 0.1679, 0.0582], ["Si", 0.8322, 0.4999, 0.0584], ["Si", 0.9996, 0.8344, 0.0572], ["Si", 0.9987, 0.3328, 0.0583], ["C", 0.1667, 0.5, 0.0724], ["C", 0.3333, 0.8333, 0.0724], ["C", 0.1667, 1.0, 0.0724], ["C", 0.3333, 0.3333, 0.0724], ["C", 0.5, 0.6667, 0.0724], ["C", 0.5, 0.1667, 0.0724], ["C", 0.6667, 0.5, 0.0724], ["C", 0.8333, 0.8333, 0.0724], ["C", 0.6667, 1.0, 0.0724], ["C", 0.8333, 0.3333, 0.0724], ["C", 0.0, 0.6667, 0.0724], ["C", 0.0, 0.1667, 0.0724], ["Si", 0.1667, 0.5, 0.1161], ["Si", 0.3333, 0.8333, 0.1161], ["Si", 0.1667, 1.0, 0.1161], ["Si", 0.3333, 0.3333, 0.1161], ["Si", 0.5, 0.6667, 0.1161], ["Si", 0.5, 0.1667, 0.1161], ["Si", 0.6667, 0.5, 0.1161], ["Si", 0.8333, 0.8333, 0.1161], ["Si", 0.6667, 1.0, 0.1161], ["Si", 0.8333, 0.3333, 0.1161], ["Si", 0.0, 0.6667, 0.1161], ["Si", 0.0, 0.1667, 0.1161], ["C", 0.1667, 0.6667, 0.1306], ["C", 0.3333, 0.0, 0.1306], ["C", 0.1667, 0.1667, 0.1306], ["C", 0.3333, 0.5, 0.1306], ["C", 0.5, 0.8333, 0.1306], ["C", 0.5, 0.3333, 0.1306], ["C", 0.6667, 0.6667, 0.1306], ["C", 0.8333, 0.0, 0.1306], ["C", 0.6667, 0.1667, 0.1306], ["C", 0.8333, 0.5, 0.1306], ["C", 0.0, 0.8333, 0.1306], ["C", 0.0, 0.3333, 0.1306], ["Si", 0.1667, 0.6667, 0.1741], ["Si", 0.3333, 0.0, 0.1741], ["Si", 0.1667, 0.1667, 0.1741], ["Si", 0.3333, 0.5, 0.1741], ["Si", 0.5, 0.8333, 0.1741], ["Si", 0.5, 0.3333, 0.1741], ["Si", 0.6667, 0.6667, 0.1741], ["Si", 0.8333, 0.0, 0.1741], ["Si", 0.6667, 0.1667, 0.1741], ["Si", 0.8333, 0.5, 0.1741], ["Si", 0.0, 0.8333, 0.1741], ["Si", 0.0, 0.3333, 0.1741], ["C", 1.0, 0.5, 0.1885], ["C", 0.1667, 0.8333, 0.1885], ["C", 0.0, 0.0, 0.1885], ["C", 0.1667, 0.3333, 0.1885], ["C", 0.3333, 0.6667, 0.1885], ["C", 0.3333, 0.1667, 0.1885], ["C", 0.5, 0.5, 0.1885], ["C", 0.6667, 0.8333, 0.1885], ["C", 0.5, 1.0, 0.1885], ["C", 0.6667, 0.3333, 0.1885], ["C", 0.8333, 0.6667, 0.1885], ["C", 0.8333, 0.1667, 0.1885], ["Si", 1.0, 0.5, 0.2322], ["Si", 0.1667, 0.8333, 0.2322], ["Si", 0.0, 0.0, 0.2322], ["Si", 0.1667, 0.3333, 0.2322], ["Si", 0.3333, 0.6667, 0.2322], ["Si", 0.3333, 0.1667, 0.2322], ["Si", 0.5, 0.5, 0.2322], ["Si", 0.6667, 0.8333, 0.2322], ["Si", 0.5, 1.0, 0.2322], ["Si", 0.6667, 0.3333, 0.2322], ["Si", 0.8333, 0.6667, 0.2322], ["Si", 0.8333, 0.1667, 0.2322], ["C", 0.1667, 0.6667, 0.2467], ["C", 0.3333, 0.0, 0.2467], ["C", 0.1667, 0.1667, 0.2467], ["C", 0.3333, 0.5, 0.2467], ["C", 0.5, 0.8333, 0.2467], ["C", 0.5, 0.3333, 0.2467], ["C", 0.6667, 0.6667, 0.2467], ["C", 0.8333, 0.0, 0.2467], ["C", 0.6667, 0.1667, 0.2467], ["C", 0.8333, 0.5, 0.2467], ["C", 0.0, 0.8333, 0.2467], ["C", 0.0, 0.3333, 0.2467], ["H", 0.1667, 0.6667, 0.2714], ["H", 0.3333, 0.0, 0.2714], ["H", 0.1667, 0.1667, 0.2714], ["H", 0.3333, 0.5, 0.2714], ["H", 0.5, 0.8333, 0.2714], ["H", 0.5, 0.3333, 0.2714], ["H", 0.6667, 0.6667, 0.2714], ["H", 0.8333, 0.0, 0.2714], ["H", 0.6667, 0.1667, 0.2714], ["H", 0.8333, 0.5, 0.2714], ["H", 0.0, 0.8333, 0.2714], ["H", 0.0, 0.3333, 0.2714], ["O", 0.3636, 0.8728, 0.9182], ["O", 0.5608, 0.785, 0.7267], ["O", 0.8198, 0.5923, 0.786], ["Hf", 0.4078, 0.6685, 0.7593], ["Al", 0.5078, 0.4127, 0.8364], ["Hf", 0.3114, 0.0455, 0.8738], ["N", 0.8248, 0.7954, 0.8399], ["N", 0.2462, 0.7125, 0.7478], ["Hf", 0.4707, 0.1447, 0.8073], ["O", 0.3229, 0.6804, 0.6719], ["N", 0.1552, 0.4883, 0.9072], ["N", 0.7088, 0.9792, 0.834], ["Al", 0.3337, 0.3885, 0.7767], ["Al", 0.1482, 0.2173, 0.879], ["N", 0.1129, 0.7772, 0.7963], ["O", 0.434, 0.6145, 0.9164], ["O", 0.1853, 0.1954, 0.7233], ["Hf", 0.0956, 0.3738, 0.8145], ["O", 0.1583, 0.2467, 0.7855], ["N", 0.6646, 0.5142, 0.913], ["O", 0.1898, 0.6066, 0.8452], ["O", 0.3605, 0.1665, 0.9633], ["O", 0.5058, 0.5236, 0.6732], ["N", 0.6602, 0.8242, 0.9546], ["Hf", 0.0263, 0.6187, 0.7614], ["O", 0.0194, 0.6582, 0.712], ["O", 0.2241, 0.016, 0.9165], ["Al", 0.8192, 0.5098, 0.938], ["Al", 0.9292, 0.7582, 0.8085], ["Al", 0.6077, 0.6893, 0.6987], ["O", 0.6877, 0.3451, 0.6713], ["O", 0.0006, 0.9907, 0.6701], ["O", 0.6749, 0.1498, 0.721], ["Hf", 0.5209, 0.8385, 0.9117], ["N", 0.1463, 0.3615, 0.9614], ["O", 0.8381, 0.188, 0.9617], ["Hf", 0.0198, 0.5304, 0.8818], ["Hf", 0.9595, 0.8219, 0.7024], ["Al", 0.8608, 0.4999, 0.6907], ["N", 0.9674, 0.4303, 0.7863], ["O", 0.6683, 0.3451, 0.9619], ["O", 0.9812, 0.0052, 0.9605], ["Hf", 0.8046, 0.1563, 0.8626], ["Hf", 0.8137, 0.262, 0.7527], ["Al", 0.292, 0.4536, 0.9348], ["N", 0.8506, 0.3586, 0.9107], ["O", 0.2984, 0.0791, 0.7775], ["N", 0.4218, 0.4901, 0.7407], ["O", 0.4975, 0.1655, 0.911], ["O", 0.9742, 0.152, 0.8956], ["N", 0.5824, 0.7739, 0.7901], ["O", 0.765, 0.0623, 0.7705], ["O", 0.4689, 0.9732, 0.7832], ["Hf", 0.9992, 0.1737, 0.6977], ["Hf", 0.36, 0.3467, 0.7025], ["O", 0.4273, 0.2305, 0.8455], ["O", 0.4849, 0.3921, 0.795], ["Hf", 0.8058, 0.4214, 0.8195], ["O", 0.9481, 0.6249, 0.8453], ["O", 0.2941, 0.5172, 0.7937], ["O", 0.3492, 0.9586, 0.8354], ["O", 0.8438, 0.6502, 0.6697], ["Hf", 0.108, 0.0592, 0.7611], ["Hf", 0.807, 0.6686, 0.8791], ["O", 0.6693, 0.2075, 0.8345], ["Al", 0.3476, 0.003, 0.9421], ["Hf", 0.6465, 0.478, 0.7528], ["Hf", 0.2499, 0.7761, 0.7008], ["Al", 0.0067, 0.3738, 0.9382], ["O", 0.3638, 0.1905, 0.6712], ["O", 0.9365, 0.372, 0.8483], ["O", 0.1609, 0.8152, 0.8758], ["O", 0.2093, 0.3631, 0.8522], ["Hf", 0.6844, 0.1828, 0.9304], ["Hf", 0.3171, 0.5585, 0.8732], ["O", 0.4834, 0.5484, 0.8512], ["O", 0.6589, 0.3014, 0.7813], ["O", 0.6819, 0.82, 0.6697], ["O", 0.8525, 0.1613, 0.6685], ["Al", 0.6156, 0.6439, 0.9342], ["O", 0.5102, 0.3104, 0.7236], ["N", 0.927, 0.9189, 0.7868], ["O", 0.1022, 0.8874, 0.7384], ["O", 0.1766, 0.8498, 0.9606], ["O", 0.9829, 0.296, 0.7286], ["O", 0.3645, 0.9712, 0.7232], ["O", 0.511, 0.0266, 0.9633], ["O", 0.9455, 0.8567, 0.9049], ["Al", 0.2856, 0.9066, 0.7631], ["O", 0.6914, 0.7716, 0.8974], ["O", 0.3047, 0.3242, 0.9068], ["N", 0.7477, 0.6869, 0.7271], ["O", 0.4647, 0.7748, 0.867], ["O", 0.9894, 0.484, 0.6685], ["Al", 0.093, 0.8316, 0.9146], ["O", 0.8157, 0.6489, 0.9624], ["Hf", 0.614, 0.7604, 0.838], ["Hf", 0.8568, 0.9659, 0.9229], ["Al", 0.6211, 0.9673, 0.7967], ["O", 0.9693, 0.4945, 0.9628], ["O", 0.1521, 0.8448, 0.6697], ["Al", 0.1845, 0.7733, 0.8358], ["O", 0.8061, 0.447, 0.7318], ["O", 0.4821, 0.9896, 0.6684], ["O", 0.9598, 0.6397, 0.9118], ["O", 0.1804, 0.3234, 0.6714], ["O", 0.1547, 0.0759, 0.8613], ["O", 0.6877, 0.4834, 0.8461], ["O", 0.9703, 0.1667, 0.8321], ["Al", 0.8895, 0.9829, 0.8234], ["Hf", 0.754, 0.8622, 0.7548], ["N", 0.4707, 0.4839, 0.9602], ["Hf", 0.5186, 0.1438, 0.6993], ["Hf", 0.4807, 0.3356, 0.9292], ["N", 0.6977, 0.0372, 0.9032], ["O", 0.9238, 0.9888, 0.7257]]}, "structure_after_r2scan": {"lattice_angstrom": [[9.228, 5.328, 0.0], [-9.228, 5.328, 0.0], [0.0, 0.0, 43.378]], "sites_fractional": [["Si", 0.0023, 0.496, 0.6312], ["Si", 0.1659, 0.8353, 0.6313], ["Si", 0.0017, 0.9972, 0.6315], ["Si", 0.1716, 0.3324, 0.6325], ["Si", 0.3336, 0.669, 0.6335], ["Si", 0.3405, 0.1692, 0.6329], ["Si", 0.5053, 0.5056, 0.6332], ["Si", 0.6727, 0.8323, 0.6323], ["Si", 0.499, 0.9952, 0.6311], ["Si", 0.6738, 0.3352, 0.6326], ["Si", 0.837, 0.6619, 0.6309], ["Si", 0.8383, 0.1647, 0.6314], ["C", 0.1682, 0.6678, 0.6178], ["C", 0.3345, 0.0009, 0.6172], ["C", 0.1709, 0.1656, 0.6183], ["C", 0.3365, 0.502, 0.6191], ["C", 0.5032, 0.8309, 0.618], ["C", 0.5054, 0.3374, 0.6188], ["C", 0.6707, 0.6652, 0.6176], ["C", 0.836, 0.9981, 0.6169], ["C", 0.6685, 0.1652, 0.6184], ["C", 0.8364, 0.4977, 0.6164], ["C", 0.9997, 0.8315, 0.6168], ["C", 0.0056, 0.332, 0.617], ["Si", 0.167, 0.667, 0.5741], ["Si", 0.3331, 0.0003, 0.5738], ["Si", 0.1673, 0.1663, 0.5742], ["Si", 0.3338, 0.5005, 0.5745], ["Si", 0.5005, 0.8326, 0.5742], ["Si", 0.5012, 0.3345, 0.5744], ["Si", 0.667, 0.6659, 0.5739], ["Si", 0.8336, 0.9994, 0.5737], ["Si", 0.667, 0.1665, 0.5742], ["Si", 0.8334, 0.4993, 0.5735], ["Si", 0.9996, 0.8329, 0.5735], ["Si", 0.0013, 0.333, 0.5738], ["C", 0.1667, 0.5, 0.5593], ["C", 0.3333, 0.8333, 0.5593], ["C", 0.1667, 1.0, 0.5593], ["C", 0.3333, 0.3333, 0.5593], ["C", 0.5, 0.6667, 0.5593], ["C", 0.5, 0.1667, 0.5593], ["C", 0.6667, 0.5, 0.5593], ["C", 0.8333, 0.8333, 0.5593], ["C", 0.6667, 1.0, 0.5593], ["C", 0.8333, 0.3333, 0.5593], ["C", 0.0, 0.6667, 0.5593], ["C", 0.0, 0.1667, 0.5593], ["Si", 0.1667, 0.5, 0.5157], ["Si", 0.3333, 0.8333, 0.5157], ["Si", 0.1667, 1.0, 0.5157], ["Si", 0.3333, 0.3333, 0.5157], ["Si", 0.5, 0.6667, 0.5157], ["Si", 0.5, 0.1667, 0.5157], ["Si", 0.6667, 0.5, 0.5157], ["Si", 0.8333, 0.8333, 0.5157], ["Si", 0.6667, 1.0, 0.5157], ["Si", 0.8333, 0.3333, 0.5157], ["Si", 0.0, 0.6667, 0.5157], ["Si", 0.0, 0.1667, 0.5157], ["C", 0.1667, 0.6667, 0.5011], ["C", 0.3333, 0.0, 0.5011], ["C", 0.1667, 0.1667, 0.5011], ["C", 0.3333, 0.5, 0.5011], ["C", 0.5, 0.8333, 0.5011], ["C", 0.5, 0.3333, 0.5011], ["C", 0.6667, 0.6667, 0.5011], ["C", 0.8333, 0.0, 0.5011], ["C", 0.6667, 0.1667, 0.5011], ["C", 0.8333, 0.5, 0.5011], ["C", 0.0, 0.8333, 0.5011], ["C", 0.0, 0.3333, 0.5011], ["Si", 0.1667, 0.6667, 0.4576], ["Si", 0.3333, 0.0, 0.4576], ["Si", 0.1667, 0.1667, 0.4576], ["Si", 0.3333, 0.5, 0.4576], ["Si", 0.5, 0.8333, 0.4576], ["Si", 0.5, 0.3333, 0.4576], ["Si", 0.6667, 0.6667, 0.4576], ["Si", 0.8333, 0.0, 0.4576], ["Si", 0.6667, 0.1667, 0.4576], ["Si", 0.8333, 0.5, 0.4576], ["Si", 0.0, 0.8333, 0.4576], ["Si", 0.0, 0.3333, 0.4576], ["C", 1.0, 0.5, 0.4432], ["C", 0.1667, 0.8333, 0.4432], ["C", 0.0, 0.0, 0.4432], ["C", 0.1667, 0.3333, 0.4432], ["C", 0.3333, 0.6667, 0.4432], ["C", 0.3333, 0.1667, 0.4432], ["C", 0.5, 0.5, 0.4432], ["C", 0.6667, 0.8333, 0.4432], ["C", 0.5, 1.0, 0.4432], ["C", 0.6667, 0.3333, 0.4432], ["C", 0.8333, 0.6667, 0.4432], ["C", 0.8333, 0.1667, 0.4432], ["Si", 1.0, 0.5, 0.3996], ["Si", 0.1667, 0.8333, 0.3996], ["Si", 0.0, 0.0, 0.3996], ["Si", 0.1667, 0.3333, 0.3996], ["Si", 0.3333, 0.6667, 0.3996], ["Si", 0.3333, 0.1667, 0.3996], ["Si", 0.5, 0.5, 0.3996], ["Si", 0.6667, 0.8333, 0.3996], ["Si", 0.5, 1.0, 0.3996], ["Si", 0.6667, 0.3333, 0.3996], ["Si", 0.8333, 0.6667, 0.3996], ["Si", 0.8333, 0.1667, 0.3996], ["C", 0.1667, 0.6667, 0.385], ["C", 0.3333, 0.0, 0.385], ["C", 0.1667, 0.1667, 0.385], ["C", 0.3333, 0.5, 0.385], ["C", 0.5, 0.8333, 0.385], ["C", 0.5, 0.3333, 0.385], ["C", 0.6667, 0.6667, 0.385], ["C", 0.8333, 0.0, 0.385], ["C", 0.6667, 0.1667, 0.385], ["C", 0.8333, 0.5, 0.385], ["C", 0.0, 0.8333, 0.385], ["C", 0.0, 0.3333, 0.385], ["H", 0.1667, 0.6667, 0.3604], ["H", 0.3333, 0.0, 0.3604], ["H", 0.1667, 0.1667, 0.3604], ["H", 0.3333, 0.5, 0.3604], ["H", 0.5, 0.8333, 0.3604], ["H", 0.5, 0.3333, 0.3604], ["H", 0.6667, 0.6667, 0.3604], ["H", 0.8333, 0.0, 0.3604], ["H", 0.6667, 0.1667, 0.3604], ["H", 0.8333, 0.5, 0.3604], ["H", 0.0, 0.8333, 0.3604], ["H", 0.0, 0.3333, 0.3604], ["Si", 0.9912, 0.4972, 0.0003], ["Si", 0.1648, 0.8356, 0.9981], ["Si", 0.9961, 0.0018, 0.9976], ["Si", 0.1588, 0.3367, 0.9988], ["Si", 0.33, 0.6654, 0.0073], ["Si", 0.334, 0.1676, 0.0003], ["Si", 0.4935, 0.4969, 0.9992], ["Si", 0.6652, 0.8317, 0.9949], ["Si", 0.5003, 0.0052, 0.0009], ["Si", 0.664, 0.3356, 0.0006], ["Si", 0.8273, 0.6649, 0.9994], ["Si", 0.8325, 0.1686, 0.9998], ["C", 0.162, 0.6663, 0.0133], ["C", 0.3305, 0.9987, 0.0147], ["C", 0.165, 0.1687, 0.0126], ["C", 0.3296, 0.4988, 0.0153], ["C", 0.4993, 0.8346, 0.0127], ["C", 0.4981, 0.334, 0.015], ["C", 0.6617, 0.6667, 0.0133], ["C", 0.8287, 0.9991, 0.0129], ["C", 0.6664, 0.1693, 0.0147], ["C", 0.8296, 0.501, 0.0152], ["C", 0.9975, 0.8339, 0.0126], ["C", 0.9948, 0.3338, 0.0153], ["Si", 0.1652, 0.6664, 0.0584], ["Si", 0.3324, 0.9999, 0.0579], ["Si", 0.1658, 0.1667, 0.0569], ["Si", 0.3329, 0.4992, 0.0588], ["Si", 0.501, 0.8337, 0.0581], ["Si", 0.5003, 0.3338, 0.0581], ["Si", 0.6662, 0.6671, 0.057], ["Si", 0.8324, 0.9991, 0.0569], ["Si", 0.667, 0.1678, 0.0581], ["Si", 0.832, 0.4996, 0.0582], ["Si", 0.9997, 0.834, 0.0569], ["Si", 0.9985, 0.3326, 0.0581], ["C", 0.1667, 0.5, 0.0724], ["C", 0.3333, 0.8333, 0.0724], ["C", 0.1667, 1.0, 0.0724], ["C", 0.3333, 0.3333, 0.0724], ["C", 0.5, 0.6667, 0.0724], ["C", 0.5, 0.1667, 0.0724], ["C", 0.6667, 0.5, 0.0724], ["C", 0.8333, 0.8333, 0.0724], ["C", 0.6667, 1.0, 0.0724], ["C", 0.8333, 0.3333, 0.0724], ["C", 0.0, 0.6667, 0.0724], ["C", 0.0, 0.1667, 0.0724], ["Si", 0.1667, 0.5, 0.1161], ["Si", 0.3333, 0.8333, 0.1161], ["Si", 0.1667, 1.0, 0.1161], ["Si", 0.3333, 0.3333, 0.1161], ["Si", 0.5, 0.6667, 0.1161], ["Si", 0.5, 0.1667, 0.1161], ["Si", 0.6667, 0.5, 0.1161], ["Si", 0.8333, 0.8333, 0.1161], ["Si", 0.6667, 1.0, 0.1161], ["Si", 0.8333, 0.3333, 0.1161], ["Si", 0.0, 0.6667, 0.1161], ["Si", 0.0, 0.1667, 0.1161], ["C", 0.1667, 0.6667, 0.1306], ["C", 0.3333, 0.0, 0.1306], ["C", 0.1667, 0.1667, 0.1306], ["C", 0.3333, 0.5, 0.1306], ["C", 0.5, 0.8333, 0.1306], ["C", 0.5, 0.3333, 0.1306], ["C", 0.6667, 0.6667, 0.1306], ["C", 0.8333, 0.0, 0.1306], ["C", 0.6667, 0.1667, 0.1306], ["C", 0.8333, 0.5, 0.1306], ["C", 0.0, 0.8333, 0.1306], ["C", 0.0, 0.3333, 0.1306], ["Si", 0.1667, 0.6667, 0.1741], ["Si", 0.3333, 0.0, 0.1741], ["Si", 0.1667, 0.1667, 0.1741], ["Si", 0.3333, 0.5, 0.1741], ["Si", 0.5, 0.8333, 0.1741], ["Si", 0.5, 0.3333, 0.1741], ["Si", 0.6667, 0.6667, 0.1741], ["Si", 0.8333, 0.0, 0.1741], ["Si", 0.6667, 0.1667, 0.1741], ["Si", 0.8333, 0.5, 0.1741], ["Si", 0.0, 0.8333, 0.1741], ["Si", 0.0, 0.3333, 0.1741], ["C", 1.0, 0.5, 0.1885], ["C", 0.1667, 0.8333, 0.1885], ["C", 0.0, 0.0, 0.1885], ["C", 0.1667, 0.3333, 0.1885], ["C", 0.3333, 0.6667, 0.1885], ["C", 0.3333, 0.1667, 0.1885], ["C", 0.5, 0.5, 0.1885], ["C", 0.6667, 0.8333, 0.1885], ["C", 0.5, 1.0, 0.1885], ["C", 0.6667, 0.3333, 0.1885], ["C", 0.8333, 0.6667, 0.1885], ["C", 0.8333, 0.1667, 0.1885], ["Si", 1.0, 0.5, 0.2322], ["Si", 0.1667, 0.8333, 0.2322], ["Si", 0.0, 0.0, 0.2322], ["Si", 0.1667, 0.3333, 0.2322], ["Si", 0.3333, 0.6667, 0.2322], ["Si", 0.3333, 0.1667, 0.2322], ["Si", 0.5, 0.5, 0.2322], ["Si", 0.6667, 0.8333, 0.2322], ["Si", 0.5, 1.0, 0.2322], ["Si", 0.6667, 0.3333, 0.2322], ["Si", 0.8333, 0.6667, 0.2322], ["Si", 0.8333, 0.1667, 0.2322], ["C", 0.1667, 0.6667, 0.2467], ["C", 0.3333, 0.0, 0.2467], ["C", 0.1667, 0.1667, 0.2467], ["C", 0.3333, 0.5, 0.2467], ["C", 0.5, 0.8333, 0.2467], ["C", 0.5, 0.3333, 0.2467], ["C", 0.6667, 0.6667, 0.2467], ["C", 0.8333, 0.0, 0.2467], ["C", 0.6667, 0.1667, 0.2467], ["C", 0.8333, 0.5, 0.2467], ["C", 0.0, 0.8333, 0.2467], ["C", 0.0, 0.3333, 0.2467], ["H", 0.1667, 0.6667, 0.2714], ["H", 0.3333, 0.0, 0.2714], ["H", 0.1667, 0.1667, 0.2714], ["H", 0.3333, 0.5, 0.2714], ["H", 0.5, 0.8333, 0.2714], ["H", 0.5, 0.3333, 0.2714], ["H", 0.6667, 0.6667, 0.2714], ["H", 0.8333, 0.0, 0.2714], ["H", 0.6667, 0.1667, 0.2714], ["H", 0.8333, 0.5, 0.2714], ["H", 0.0, 0.8333, 0.2714], ["H", 0.0, 0.3333, 0.2714], ["O", 0.3777, 0.8871, 0.9149], ["O", 0.5605, 0.7754, 0.7258], ["O", 0.8231, 0.5865, 0.7853], ["Hf", 0.411, 0.6611, 0.7587], ["Al", 0.5197, 0.4054, 0.8396], ["Hf", 0.3215, 0.0343, 0.8746], ["N", 0.8213, 0.7843, 0.8388], ["N", 0.2512, 0.7073, 0.7462], ["Hf", 0.4728, 0.1424, 0.8073], ["O", 0.3244, 0.6778, 0.6713], ["N", 0.1573, 0.4891, 0.9066], ["N", 0.7132, 0.9717, 0.8339], ["Al", 0.3435, 0.3842, 0.7788], ["Al", 0.1546, 0.209, 0.8784], ["N", 0.1215, 0.7758, 0.7939], ["O", 0.4349, 0.6142, 0.9171], ["O", 0.1884, 0.194, 0.723], ["Hf", 0.1022, 0.3709, 0.8145], ["O", 0.1648, 0.2449, 0.7854], ["N", 0.6622, 0.5101, 0.9131], ["O", 0.1946, 0.598, 0.8443], ["O", 0.36, 0.1628, 0.9632], ["O", 0.5072, 0.522, 0.673], ["N", 0.6616, 0.8231, 0.9549], ["Hf", 0.0328, 0.6132, 0.7599], ["O", 0.0237, 0.6582, 0.7115], ["O", 0.2242, 0.0104, 0.9164], ["Al", 0.818, 0.5056, 0.9379], ["Al", 0.9338, 0.7498, 0.8084], ["Al", 0.6149, 0.6882, 0.6977], ["O", 0.6899, 0.3441, 0.6709], ["O", 0.0026, 0.9902, 0.6697], ["O", 0.6835, 0.1458, 0.7189], ["Hf", 0.5261, 0.8367, 0.9106], ["N", 0.1474, 0.3649, 0.9612], ["O", 0.8374, 0.1839, 0.9616], ["Hf", 0.0252, 0.5335, 0.8809], ["Hf", 0.967, 0.823, 0.7018], ["Al", 0.8639, 0.4997, 0.6902], ["N", 0.9727, 0.425, 0.7856], ["O", 0.6681, 0.3424, 0.9617], ["O", 0.9846, 0.003, 0.9604], ["Hf", 0.8105, 0.1524, 0.8615], ["Hf", 0.8157, 0.2567, 0.7517], ["Al", 0.2944, 0.4531, 0.935], ["N", 0.8531, 0.3578, 0.9108], ["O", 0.3021, 0.0773, 0.7773], ["N", 0.4328, 0.4819, 0.7425], ["O", 0.5012, 0.1667, 0.9112], ["O", 0.9806, 0.147, 0.8946], ["N", 0.5852, 0.7734, 0.7887], ["O", 0.768, 0.0597, 0.77], ["O", 0.473, 0.9724, 0.7834], ["Hf", 0.0029, 0.1727, 0.6973], ["Hf", 0.3641, 0.3429, 0.7026], ["O", 0.4425, 0.223, 0.8482], ["O", 0.4878, 0.38, 0.7983], ["Hf", 0.8128, 0.4169, 0.8178], ["O", 0.9635, 0.6309, 0.8414], ["O", 0.3034, 0.5149, 0.7945], ["O", 0.3459, 0.9487, 0.8349], ["O", 0.8461, 0.6488, 0.6692], ["Hf", 0.1122, 0.0576, 0.761], ["Hf", 0.8023, 0.6662, 0.8796], ["O", 0.6767, 0.1978, 0.8311], ["Al", 0.3494, 0.0009, 0.9421], ["Hf", 0.6505, 0.4738, 0.7522], ["Hf", 0.2594, 0.7805, 0.7001], ["Al", 0.0103, 0.3785, 0.9377], ["O", 0.3663, 0.1882, 0.6709], ["O", 0.9399, 0.3696, 0.848], ["O", 0.1617, 0.7983, 0.8766], ["O", 0.2164, 0.3567, 0.8519], ["Hf", 0.6878, 0.1799, 0.9299], ["Hf", 0.3209, 0.551, 0.8734], ["O", 0.4974, 0.5442, 0.8536], ["O", 0.6626, 0.2987, 0.7798], ["O", 0.6844, 0.8203, 0.6693], ["O", 0.8569, 0.1608, 0.6682], ["Al", 0.6188, 0.6421, 0.9357], ["O", 0.5154, 0.306, 0.7228], ["N", 0.9301, 0.9122, 0.7862], ["O", 0.1123, 0.8923, 0.7366], ["O", 0.1828, 0.8443, 0.9603], ["O", 0.988, 0.2963, 0.7281], ["O", 0.3734, 0.9722, 0.7238], ["O", 0.5099, 0.0223, 0.9633], ["O", 0.9491, 0.8571, 0.9038], ["Al", 0.2884, 0.9028, 0.7634], ["O", 0.6948, 0.7691, 0.8987], ["O", 0.306, 0.3252, 0.9066], ["N", 0.7536, 0.6852, 0.7263], ["O", 0.4674, 0.7667, 0.8664], ["O", 0.9907, 0.4825, 0.6681], ["Al", 0.0917, 0.8267, 0.9139], ["O", 0.8115, 0.6454, 0.9621], ["Hf", 0.6124, 0.7527, 0.8358], ["Hf", 0.8616, 0.9655, 0.9228], ["Al", 0.6261, 0.9686, 0.7968], ["O", 0.9696, 0.495, 0.9626], ["O", 0.1544, 0.8434, 0.6694], ["Al", 0.1808, 0.7631, 0.8348], ["O", 0.8104, 0.4436, 0.7307], ["O", 0.4769, 0.9829, 0.6683], ["O", 0.9552, 0.6355, 0.9113], ["O", 0.1831, 0.3224, 0.6711], ["O", 0.1677, 0.0701, 0.8612], ["O", 0.7019, 0.4756, 0.8477], ["O", 0.9746, 0.1602, 0.8316], ["Al", 0.891, 0.9744, 0.823], ["Hf", 0.758, 0.8593, 0.7542], ["N", 0.47, 0.4812, 0.9604], ["Hf", 0.524, 0.1414, 0.6991], ["Hf", 0.4801, 0.3326, 0.9292], ["N", 0.7036, 0.0358, 0.9024], ["O", 0.9269, 0.9878, 0.7256]]}, "definitions": "The barrier for holes is the channel's valence edge less the insulator's, and that for electrons is the insulator's conduction edge less the channel's. By our own rule, the glass's valence edge passes over one filled level for every 20 anions, which in oxides usually puts it 0.2 to 0.7 eV under the highest, and with nitrogen can put it further. Its conduction edge passes over up to as many empty levels that are spread over fewer than ten atoms.", "run_times": ["r²SCAN and HSE06 on the channel's crystal (8 atoms): 8 s on 16 vCPUs (Intel Xeon).", "melt, quench and vibrations of the glass with PET-MAD, 6 runs (111 atoms): 2,793 to 2,860 s each on 4 vCPUs (AMD EPYC).", "r²SCAN relaxation of the glass in the DFT code, 6 runs (111 atoms): 184 to 657 s each on 16 vCPUs (Intel Xeon).", "levels of the glass in the DFT code, once with HSE06 and twice with dielectric-dependent PBE0, 6 runs (111 atoms): 548 to 743 s each on 16 vCPUs (Intel Xeon).", "melt and quench of the insulator on the channel with PET-MAD, 10 runs (284 atoms): 650 to 2,319 s each on 16 vCPUs (AMD EPYC, Intel Xeon).", "r²SCAN relaxation of the stack in the DFT code, 10 runs (380 atoms): 240 to 732 s each on 16 vCPUs (Intel Xeon)."]}